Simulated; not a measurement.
{"formula": "YInTe2", "space_group": "C2/m", "property": "orbital make-up of the electronic states", "method": {"name": "r²SCAN+rVV10, with Löwdin's projections of the states", "program": "our DFT code", "known_error": "In our tests on 61 crystals, our DFT code and VASP agreed within 0.05 eV on a centre and 1 point on a share nine times in ten, but another choice of orbitals often changes a share by 10 to 60% of itself, and typically moves a centre by 0.1 eV, or by 0.3 for an early metal's d and 0.7 for a metal's p."}, "notes": ["Our DFT code projects the states on free atoms' orbitals, made orthogonal by Löwdin's method, and our own script averages over energy, so counts and shares are approximate.", "A shell's centre is the mean energy of the middle 80% of its filled states, over all its element's atoms, and its marks are the means around their 10% and 90% points. Its count includes its share of the bonds, so a formally empty shell has one too.", "Energies are from the valence-band top, and states are counted down to −17 eV. A shell may have gaps between its marks, so its centre is a mean and needn't be a level. Weight in a distant band can pull a mark far out, and the centre too.", "The shares of the highest filled and the lowest empty state are means over any states that are degenerate with them. Those within 0.3 eV can differ, since a flatter band nearby can outweigh that state.", "The rest of the states lies in shells that aren't named, such as most elements' outer s, or in no orbital, as between the atoms. Most metals' empty p shells aren't projected on, so their neighbours' counts and shares take in part of that weight.", "The d shell of Y is wide enough to take in part of the neighbours' states, so its weight in the filled states can be too high.", "These states are calculated without spin–orbit coupling, which would split In 5p and Te 5p.", "The remaining notes are on the crystal's structure and ground state.", "Without spin–orbit coupling, a narrow gap in r²SCAN+rVV10 of a compound of Sb, Te, Hg or Tl can be too wide as well as too narrow.", "With spin–orbit coupling a gap in r²SCAN+rVV10 is usually too narrow, so it needn't be nearer the real one than the gap without."], "structure": {"cell": {"a": 16.956, "b": 4.356, "c": 7.592, "beta": 100.57}, "sites": [["Y", "4i", 0.2483, 0, 0.2505], ["In", "4i", 0.4803, 0, 0.6982], ["Te", "4i", 0.143, 0, 0.5398], ["Te", "4i", 0.3559, 0, 0.9612]], "relaxed_in": "r²SCAN+rVV10", "starting_structure": "a calculated one from the Alexandria database"}, "values": {"filled_shells": {"Y 4d": {"electrons_per_atom": 1.9, "centre_eV": null, "lower_mark_eV": null, "upper_mark_eV": -1.2}, "In 5s": {"electrons_per_atom": 1.8, "centre_eV": -3.8, "lower_mark_eV": -6.1, "upper_mark_eV": -0.9}, "In 5p": {"electrons_per_atom": 1.2, "centre_eV": null, "lower_mark_eV": null, "upper_mark_eV": -1.8}, "Te 5s": {"electrons_per_atom": 1.7, "centre_eV": -11.05, "lower_mark_eV": -11.4, "upper_mark_eV": -9.7}, "Te 5p": {"electrons_per_atom": 4.6, "centre_eV": -2.56, "lower_mark_eV": -4.3, "upper_mark_eV": -1.2}}, "shares_within_0.3_eV_of_the_valence_band_top_percent": {"Te 5p": 65, "In 5s": 21, "In 5p": 5, "Y 4d": 4, "Te 5s": 2, "the rest": 2}, "shares_within_0.3_eV_of_the_conduction_band_bottom_percent": {"Y 4d": 69, "In 5p": 15, "Te 5p": 8, "Te 5s": 1, "In 5s": 1, "the rest": 6}, "shares_of_the_highest_filled_state_percent": {"Te 5p": 67, "In 5s": 19, "In 5p": 7, "Te 5s": 3, "Y 4d": 2, "the rest": 2}, "shares_of_the_lowest_empty_state_percent": {"Y 4d": 83, "In 5p": 8, "Te 5p": 3, "the rest": 6}}, "ground_state": {"method": "r²SCAN+rVV10", "program": "our DFT code", "energy_above_hull_meV_per_atom": 50, "magnetic_order": "none"}, "notes_on_the_results": {"notes": ["Part of Y 4d lies far down, among the s bands, which pull its lower mark down to −9.4 eV, and can pull its centre too, which comes out at −3.04 eV, so neither is given as a value.", "Part of In 5p lies far down, among the s bands, which pull its lower mark down to −11.1 eV, and can pull its centre too, which comes out at −4.34 eV, so neither is given as a value.", "The remaining notes are on the crystal's structure and ground state.", "Another structure of this formula, one built by analogy with a form of TlYTe₂, in space group R-3m, lies 31 meV per atom below the crystal."]}, "run_times": {"this_property": ["Our DFT code, r²SCAN+rVV10 single point with density of states (8 atoms, 196 k-points, 1,352-point k-mesh for the density of states): 39 s on 16 vCPUs (AMD EPYC)."]}}